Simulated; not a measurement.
{"formula": "Mg2ZrO4", "space_group": "C2/m", "property": "band gap under pressure", "method": {"name": "r²SCAN, from cells of slightly less and more volume with the shape and atoms relaxed, at 0 K", "program": "dft", "known_error": "In our tests of r²SCAN on nine mostly stiff crystals without moments, the gap's dE/d ln V was on average 1.0 eV from the measured one and its dE/dP 7 meV per GPa, though a soft crystal's error per GPa can be many times that."}, "notes": ["The remaining notes are on the crystal's structure and ground state.", "The gap in r²SCAN is typically 20 to 30% too narrow, by our tests."], "values": {"gap_slope_with_pressure_meV_per_GPa": 17.5, "gap_slope_with_log_volume_eV": -2.4, "least_direct_gap_slope_with_log_volume_eV": -2.4, "hydrostatic_bulk_modulus_GPa": 138}, "structure": {"cell": {"a": 10.951, "b": 3.334, "c": 5.15, "beta": 106.15}, "sites": [["Mg", "4i", 0.3546, 0, 0.4812], ["Zr", "2a", 0, 0, 0], ["O", "4i", 0.1634, 0, 0.3231], ["O", "4i", 0.4485, 0, 0.2081]], "relaxed_in": "r²SCAN", "starting_structure": "a calculated one from the Alexandria database"}, "ground_state": {"method": "r²SCAN", "program": "dft", "energy_above_hull_meV_per_atom": 97, "band_gap_eV": 4.48, "magnetic_order": "none"}, "notes_on_the_results": {"notes": ["With 2% less and more volume (steps of 0.02 in ln V), and the shape and atoms relaxed, the pressure changes by +2.84 and −2.66 GPa, which is a bulk modulus of 138 GPa. Each 1% of volume changes a by 0.49%, b by 0.28% and c by 0.29%, and the angles too.", "The r²SCAN gap changes by +47 meV when squeezed and by −49 meV when stretched, so dE/d ln V is −2.40 eV and dE/dP is 17.5 meV per GPa.", "The gap stays direct, so the least direct gap has nearly the same slope."]}, "run_times": {"this_property": ["r²SCAN relaxation in a fixed cell, 9 runs (7 atoms, 432 k-points): from 6 s (1 step) to 11 s (4 steps) on 16 vCPUs (AMD EPYC), summing to 66 s.", "r²SCAN single point with band energies, 3 runs (7 atoms, 120 k-points, bands at 100 k-points): 9 s each on 4 vCPUs (AMD EPYC), summing to 27 s.", "Together these used 19 vCPU-minutes."]}}